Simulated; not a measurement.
{"formula": "C28H18Br4CoF2N2O2", "space_group": "C2", "property": "magnetic ground state among collinear orders", "method": {"name": "r²SCAN+rVV10", "program": "dft", "known_error": "On insulators without a U in our tests, it told rightly whether a magnet has a net moment or is an antiferromagnet in 124 of 135, missed measured ordered moments by 0.4 μB on average, and gave an order to 9 of 22 that really have none. Its competing phases and elements may have used any of our builds. Put on one zero, their energies agreed within 0.13 meV per atom in nine of ten, but about one magnetic run in fifty ended in another state."}, "notes": ["The moments are spins alone, and a site's is that within a sphere whose radius is about 0.4 of its atom's shortest bond.", "Without a U, the gap in r²SCAN+rVV10 of a compound with moments on an open d shell can be several times too narrow."], "caution": "Some of these results are doubtful; see the notes after them.", "values": {"magnetic_order": "ferromagnetic", "kind_of_order_is_decided_in_this_method": false, "net_moment_μB_per_formula_unit": 3.0, "magnetisation_T": 0.054, "site_moments_μB": {"N": 0.03, "Co": 2.42, "O": 0.05}}, "structure": {"cell": {"a": 14.761, "b": 9.187, "c": 11.182, "beta": 122.08}, "sites": [["N", "4c", 0.0331, 0.0093, 0.8688], ["H", "4c", 0.0159, 0.0909, 0.3322], ["H", "4c", -0.0014, 0.3899, 0.6374], ["H", "4c", 0.0465, 0.2634, 0.1173], ["H", "4c", 0.0803, 0.9306, 0.3291], ["H", "4c", 0.0854, 0.649, 0.4916], ["H", "4c", 0.1424, 0.0905, 0.8266], ["H", "4c", 0.1818, 0.6364, 0.0192], ["H", "4c", 0.2008, 0.4022, 0.1444], ["H", "4c", 0.2392, 0.5057, 0.5212], ["Co", "2a", 0, 0.9142, 0], ["C", "4c", 0.051, 0.0369, 0.2784], ["C", "4c", 0.0752, 0.4213, 0.7287], ["C", "4c", 0.0815, 0.5229, 0.8259], ["C", "4c", 0.1271, 0.2362, 0.2018], ["C", "4c", 0.1301, 0.0372, 0.9042], ["C", "4c", 0.1433, 0.1232, 0.2942], ["C", "4c", 0.1687, 0.3624, 0.7504], ["C", "4c", 0.1664, 0.6714, 0.5774], ["C", "4c", 0.1785, 0.5603, 0.9428], ["C", "4c", 0.2128, 0.3151, 0.2165], ["C", "4c", 0.1854, 0.7797, 0.6738], ["C", "4c", 0.2261, 1.0003, 0.0349], ["C", "4c", 0.228, 0.9, 0.1341], ["C", "4c", 0.247, 0.0928, 0.4053], ["O", "4c", 0.1439, 0.8422, 0.1223], ["Br", "4c", 0.044, 0.6131, 0.2026], ["Br", "4c", 0.1641, 0.2287, 0.618], ["F", "4c", 0.1009, 0.8532, 0.6599]], "relaxed_in": "r²SCAN+rVV10", "starting_structure": "a measured one from the Crystallography Open Database"}, "ground_state": {"method": "r²SCAN+rVV10", "program": "dft", "energy_above_hull_meV_per_atom": 310}, "notes_on_the_results": {"notes": ["Its volume ends 6% smaller than in the measured structure from which it began. The calculation leaves out thermal and zero-point expansion.", "The magnetic order is undecided, since the lowest states are too close to rank with confidence. One of them has opposed spins and no net moment, and the values are for another. The spins lie 8.7 Å or more apart and hardly couple, so they would be paramagnetic at all but the lowest temperatures.", "This is the lowest state found from six collinear starts. With the full k-points, and relaxed only where that promised a gain, the best other state, in which the share of Co–Co pairs that are opposed is all at 8.69 Å and none at 10.63 Å, lies within 0.1 meV per Co of it.", "Other spin states of Co were relaxed from the one that is given, of a net 3 μB per Co, with any net moment held. They kept its symmetry, so another distortion could lower them. The state of 1 μB lies 102 meV per Co higher."]}}